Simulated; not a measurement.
{"formula": "Fe2V(PO4)3", "space_group": "C2/c", "property": "phonon spectrum", "method": {"name": "harmonic phonons by finite displacements in r²SCAN+U", "program": "The DFT code for the forces and phonopy 4.13 for the interpolation, with our own scripts for the force constants and sums", "known_error": "In our tests of r²SCAN on magnetic insulators, mostly with a U, the highest optical frequency at Γ, without any longitudinal shift, was typically 1% from the measured one and at worst 35% (17 crystals), and the entropy, which lacks the spins' part, up to 22% too low (4)."}, "notes": ["The force constants are from frozen waves at 6 distinct wavevectors, on a superlattice that is at least 16 Å across.", "The LO–TO splitting is from Born charges and ε∞ found by perturbation theory with PBEsol+U, on the crystal as relaxed in PBEsol+U, with a U of 3.5 eV on Fe and 2.4 eV on V, so the longitudinal modes and the highest frequency are less sure than the rest.", "The optical frequencies at Γ are without the shift of the longitudinal modes.", "The sums over the modes are given whether or not the crystal survives to each temperature, and leave out anharmonicity, thermal expansion and the spins' part.", "An instability between the calculated wavevectors could be missed, as could a weak one to a uniform strain.", "The Debye temperature is that of a Debye spectrum with the same mean frequency, and can lie far from the usual one, which rests on the sound waves.", "The dispersion's lines are in the reciprocal axes of the conventional cell, and run from Γ up to the wave that doubles the primitive cell. A point with * is interpolated, which is least sure for the lowest branches, and can make a real mode imaginary. At ζ = 0 the longitudinal modes have their shift for that direction. Only the lowest and the highest modes are listed, and … stands for the rest.", "Wavevectors q are in the reciprocal axes of the conventional cell.", "The remaining notes are on the crystal's structure and ground state.", "The crystal's structure is within 0.1 Å of space group R-3c.", "In our tests on oxides, the gap in r²SCAN with a U missed measured ones by 0.5 eV on average, and was about as often too wide as too narrow.", "r²SCAN+U can choose the wrong magnetic order, or give one to a crystal that really has none.", "With a U, an order of the d orbitals can distort a crystal far more than it really does."], "caution": "Some of these results are doubtful; see the notes after them.", "structure": {"cell": {"a": 14.229, "b": 8.574, "c": 8.395, "beta": 123.54}, "sites": [["Fe", "8f", 0.1046, 0.25, 0.1485], ["V", "4c", 0.25, 0.25, 0], ["P", "4e", 0, 0.548, 0.25], ["P", "8f", 0.1499, 0.1002, 0.5477], ["O", "8f", 0.0343, 0.1405, 0.5032], ["O", "8f", 0.0553, 0.4491, 0.1752], ["O", "8f", 0.0955, 0.3438, 0.9043], ["O", "8f", 0.165, 0.1576, 0.393], ["O", "8f", 0.1747, 0.079, 0.0621], ["O", "8f", 0.2341, 0.1702, 0.7491]], "relaxed_in": "r²SCAN+U (U = 2.5 eV on Fe and 1 eV on V)", "starting_structure": "a calculated one from the Materials Project"}, "values": {"has_imaginary_modes": false, "highest_frequency_cm-1": 1272, "optical_frequencies_at_gamma_cm-1": [77, 88, 88, 90, 112, 121, 145, 145, 151, 151, 152, 168, 168, 176, 177, 179, 188, 194, 195, 199, 206, 206, 216, 219, 225, 227, 230, 248, 248, 260, 266, 267, 273, 275, 288, 289, 290, 296, 298, 307, 313, 333, 339, 344, 344, 345, 345, 347, 361, 364, 383, 384, 405, 429, 436, 442, 451, 452, 456, 456, 461, 482, 494, 533, 534, 540, 542, 545, 546, 546, 551, 552, 554, 556, 558, 627, 637, 639, 646, 653, 670, 851, 878, 885, 893, 933, 936, 953, 956, 967, 1002, 1022, 1068, 1077, 1079, 1085, 1087, 1101, 1102, 1104, 1108, 1111, 1175, 1194, 1209], "highest_longitudinal_frequency_at_gamma_cm-1": 1272, "frequencies_at_zone_boundary_cm-1": {"q = (1/2, 1/2, 0)": [53, 60, 77, 86, 88, 88, 102, 105, 121, 124, 151, 154, 156, 160, 161, 163, 169, 170, 172, 175, 190, 191, 207, 207, 213, 213, 222, 229, 232, 232, 240, 241, 257, 260, 267, 274, 278, 280, 286, 287, 306, 311, 322, 328, 331, 333, 337, 342, 352, 354, 357, 361, 371, 376, 405, 406, 425, 435, 447, 448, 456, 460, 470, 471, 482, 482, 532, 536, 541, 542, 542, 543, 549, 552, 555, 559, 564, 564, 630, 637, 644, 648, 659, 660, 861, 863, 901, 918, 936, 942, 960, 967, 990, 997, 1031, 1033, 1080, 1084, 1094, 1094, 1103, 1105, 1111, 1111, 1163, 1166, 1218, 1218], "q = (0, 0, 1/2)": [64, 64, 82, 82, 90, 90, 101, 101, 122, 122, 152, 152, 153, 153, 163, 163, 169, 169, 181, 181, 193, 193, 207, 207, 208, 208, 226, 226, 232, 232, 243, 243, 259, 259, 268, 268, 278, 278, 282, 282, 314, 314, 325, 325, 336, 336, 343, 343, 347, 347, 354, 354, 371, 371, 409, 409, 431, 431, 446, 446, 461, 461, 465, 465, 485, 485, 532, 532, 541, 541, 542, 542, 553, 553, 559, 559, 560, 560, 634, 634, 646, 646, 658, 658, 868, 868, 906, 906, 925, 925, 978, 978, 987, 987, 1032, 1032, 1081, 1081, 1093, 1093, 1105, 1105, 1111, 1111, 1164, 1164, 1220, 1220], "q = (1, 0, 0)": [66, 73, 81, 82, 83, 98, 102, 114, 119, 124, 133, 137, 139, 144, 162, 169, 175, 175, 178, 183, 188, 190, 198, 201, 204, 213, 223, 230, 238, 238, 239, 255, 263, 267, 270, 275, 277, 283, 286, 292, 302, 302, 320, 323, 332, 338, 339, 341, 352, 356, 358, 359, 375, 383, 396, 418, 420, 429, 429, 451, 458, 461, 464, 472, 477, 482, 520, 536, 539, 545, 546, 547, 548, 553, 556, 557, 563, 577, 634, 636, 644, 649, 657, 662, 862, 887, 896, 912, 913, 926, 968, 972, 986, 1002, 1022, 1032, 1083, 1084, 1087, 1095, 1101, 1103, 1105, 1109, 1135, 1186, 1214, 1245], "q = (1, 0, 1/2)": [68, 68, 79, 79, 90, 90, 102, 102, 126, 126, 148, 148, 159, 159, 163, 163, 171, 171, 185, 185, 191, 191, 203, 203, 211, 211, 225, 225, 228, 228, 248, 248, 255, 255, 273, 273, 277, 277, 290, 290, 295, 295, 315, 315, 328, 328, 341, 341, 345, 345, 346, 346, 413, 413, 415, 415, 434, 434, 443, 443, 453, 453, 456, 456, 486, 486, 537, 537, 538, 538, 549, 549, 555, 555, 560, 560, 561, 561, 637, 637, 643, 643, 668, 668, 863, 863, 890, 890, 937, 937, 953, 953, 984, 984, 1033, 1033, 1081, 1081, 1084, 1084, 1100, 1100, 1105, 1105, 1155, 1155, 1251, 1251], "q = (1/2, 1/2, 1/2)": [74, 78, 78, 82, 85, 96, 107, 114, 118, 129, 130, 135, 137, 147, 159, 165, 169, 172, 180, 185, 195, 198, 199, 200, 204, 220, 220, 229, 231, 241, 243, 249, 261, 266, 267, 270, 280, 282, 285, 296, 305, 307, 318, 324, 326, 334, 338, 340, 346, 355, 356, 366, 378, 385, 396, 420, 421, 425, 431, 453, 455, 459, 464, 475, 480, 482, 520, 536, 538, 539, 547, 547, 551, 552, 559, 560, 560, 577, 629, 642, 645, 649, 654, 661, 848, 888, 902, 911, 934, 944, 956, 975, 984, 987, 1021, 1034, 1083, 1084, 1087, 1095, 1101, 1102, 1107, 1110, 1130, 1187, 1211, 1248]}, "dispersion_cm-1": {"(ζ, 0, 0)": {"ζ = 0": [0, 0, 0, 77, 88, 88, 90, 112, 121, 145, 145, 151, 151, 152, 167, 169, 176, 177, "…", 1111, 1123, 1175, 1209, 1241], "ζ = 1/2*": [60, 60, 77, 81, 82, 98, 102, 111, 125, 125, 139, 142, 149, 153, 155, "…", 1109, 1130, 1180, 1213, 1243], "ζ = 1": [66, 73, 81, 82, 83, 98, 102, 114, 119, 124, 133, 137, 139, 144, 162, "…", 1109, 1135, 1186, 1214, 1245]}, "(0, ζ, 0)": {"ζ = 0": [0, 0, 0, 77, 88, 88, 90, 112, 121, 145, 145, 151, 152, 152, 167, 168, 176, "…", 1111, 1172, 1177, 1194, 1209], "ζ = 1/2*": [37, 57, 73, 81, 83, 86, 94, 107, 128, 134, 135, 145, 146, 159, 164, "…", 1115, 1157, 1182, 1205, 1222], "ζ = 1": [66, 73, 81, 82, 83, 98, 102, 114, 119, 124, 133, 137, 139, 144, 162, "…", 1109, 1135, 1186, 1214, 1245]}, "(0, 0, ζ)": {"ζ = 0": [0, 0, 0, 77, 88, 88, 90, 112, 121, 145, 145, 151, 151, 152, 167, 169, 176, 177, "…", 1111, 1143, 1175, 1209, 1224], "ζ = 1/4*": [46, 49, 68, 85, 90, 91, 97, 110, 129, 133, 134, 144, 147, 154, 156, "…", 1110, 1151, 1173, 1213, 1224], "ζ = 1/2": [64, 64, 82, 82, 90, 90, 101, 101, 122, 122, 152, 152, 153, 153, 163, 163, 169, 169, 181, 181, 193, 193, 207, 207, 208, 208, 226, 226, 232, 232, "…", 1093, 1093, 1105, 1105, 1111, 1111, 1164, 1164, 1220, 1220]}}, "density_of_states": {"bin_width_cm-1": 100, "percent_of_modes": [6, 15, 17, 12, 11, 11, 6, 0, 2, 7, 6, 5, 2]}, "mean_frequency_cm-1": 490, "mean_frequency_by_element_cm-1": {"Fe": 260, "V": 260, "P": 640, "O": 510}, "debye_temperature_of_the_mean_frequency_K": 940, "widest_gap_cm-1": 177, "branch_groups": [{"branches": 66, "range_cm-1": [0, 494], "kinetic_energy_percent": {"O": 66, "Fe": 17}}, {"branches": 12, "range_cm-1": [520, 577], "kinetic_energy_percent": {"O": 60, "P": 35}}, {"branches": 6, "range_cm-1": [625, 670], "kinetic_energy_percent": {"O": 68, "P": 27}}, {"branches": 10, "range_cm-1": [847, 1006], "kinetic_energy_percent": {"O": 71, "P": 29}}, {"branches": 2, "range_cm-1": [1021, 1068], "kinetic_energy_percent": {"O": 84, "P": 15}}, {"branches": 10, "range_cm-1": [1077, 1187], "kinetic_energy_percent": {"O": 72, "P": 28}}, {"branches": 2, "range_cm-1": [1194, 1272], "kinetic_energy_percent": {"O": 64, "P": 36}}], "zero_point_energy_meV_per_atom": 91.1, "vibrational_free_energy_meV_per_atom": {"50 K": 91, "100 K": 90, "200 K": 83, "298 K": 69, "600 K": -2, "1000 K": -149}, "vibrational_entropy_J_per_K_mol_atoms": {"50 K": 0.9, "100 K": 3.6, "200 K": 10.1, "298 K": 15.8, "600 K": 29.2, "1000 K": 40.8}, "isochoric_heat_capacity_J_per_K_mol_atoms": {"50 K": 2.1, "100 K": 6.2, "200 K": 12.5, "298 K": 16.3, "600 K": 21.6, "1000 K": 23.6}, "isochoric_specific_heat_at_298_K_J_per_g_K": 0.656, "mean_on_site_force_constant_N_per_m": {"Fe": 288, "V": 247, "P": 973, "O": 350}, "rms_displacement_along_one_axis_at_298_K_Å": {"Fe": 0.073, "V": 0.069, "P": 0.069, "O": 0.102}, "rms_displacement_along_one_axis_at_0_K_Å": {"Fe": 0.04, "V": 0.04, "P": 0.039, "O": 0.06}, "rms_displacement_by_axis_at_298_K_Å": {"Fe": {"a": 0.068, "b": 0.078, "c": 0.071}, "V": {"a": 0.065, "b": 0.073, "c": 0.065}, "P": {"a": 0.079, "b": 0.064, "c": 0.076}, "O": {"a": 0.105, "b": 0.1, "c": 0.104}}}, "ground_state": {"method": "r²SCAN+U", "program": "dft", "energy_above_hull_meV_per_atom": 37, "magnetic_order": "antiferromagnetic", "kind_of_order_is_decided_in_this_method": false}, "notes_on_the_results": {"notes": ["The zone's boundary is listed only where a wave doubles the cell. The softest mode there has 60% of its kinetic energy on O, 23% on Fe and 11% on P. O moves furthest.", "The forces are those of its calculated antiferromagnetic order at 0 K.", "Its d or f orbitals are ordered, and how its modes split depends on which of their states the search found.", "The remaining notes are on the crystal's structure and ground state.", "The crystal's relaxation began in space group R-3c with 36 atoms in the primitive cell, and didn't keep that symmetry.", "The magnetic order is undecided, since the lowest states are too close to rank with confidence.", "The gap depends on the order: in r²SCAN+U and on the same k-points, another state, with a net moment of 2.0 μB per formula unit, has a gap that is 0.17 eV narrower."]}, "run_times": {"this_property": ["r²SCAN+U single point, 253 runs (spin-polarised): from 45 s (36 atoms, 4×4×4 k-mesh) to 7.7 min (72 atoms, 32 k-points) on 16 vCPUs, summing to 11 h.", "PBEsol+U single point, 2 runs (36 atoms, 24 k-points, spin-polarised): 11 to 16 s each on 16 vCPUs.", "PBEsol+U search for the lowest filling of the orbitals (36 atoms, 6 k-points, spin-polarised, light settings): 1.9 min on 4 vCPUs (AMD EPYC).", "PBEsol+U relaxation, 2 runs (36 atoms, spin-polarised): 35 s (24 k-points, 9 steps) and 46 s (105 k-points, 2 steps) on 16 vCPUs (AMD EPYC).", "PBEsol+U single point with band energies, 2 runs (36 atoms, 105 k-points, spin-polarised): 52 s (bands at 48 k-points) and 82 s (bands at 123 k-points) on 16 vCPUs.", "PBEsol+U DFPT permittivity and Born charges with their ground state (36 atoms, 48 k-points, further k-points of its own for the field's response, spin-polarised): 10 min on 16 vCPUs (AMD EPYC).", "phonopy, phonon spectrum and thermal properties from given force constants (36 atoms): 13 s on 4 vCPUs (AMD EPYC).", "phonopy, phonon density of states from given force constants (36 atoms): 6 s on 4 vCPUs (AMD EPYC).", "phonopy, phonon dispersion from given force constants (36 atoms): 2 s on 4 vCPUs (AMD EPYC).", "Together these used 179 vCPU-hours."]}}